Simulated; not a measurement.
{"formula": "Y4AuZn2Al", "space_group": "R-3m", "property": "Mössbauer parameters", "of": {"nucleus": "197Au"}, "method": {"name": "r²SCAN", "program": "dft", "known_error": "Those of linear gold(I) were 11 to 38% too small, and those of square-planar gold(III) up to 1.9 mm/s off, most of all where the measured one is near zero."}, "notes": ["Spin–orbit coupling is left out, which can move the gradients at and beside Au. In our tests it moved some heavy elements' by next to nothing, and Bi's in Bi₂Se₃ by over half.", "The line was fitted to shifts from −1.47 to +2.45 mm/s, so one outside that range may be further off."], "values": {"sites": {"Au": {"isomer_shift_mm_per_s": null, "quadrupole_splitting_mm_per_s": 0.84, "Vzz_1e21_V_per_m2": 7.96, "asymmetry": 0, "Vzz_axis": "along c (towards a neighbouring Y)"}}}, "structure": {"cell": {"a": 5.065, "c": 24.83}, "sites": [["Y", "6c", 0, 0, 0.1227], ["Y", "6c", 0, 0, 0.3731], ["Au", "3a", 0, 0, 0], ["Zn", "6c", 0, 0, 0.2455], ["Al", "3b", 0, 0, 0.5]], "relaxed_in": "r²SCAN", "starting_structure": "a calculated one from the Alexandria database"}, "ground_state": {"method": "r²SCAN", "program": "dft", "energy_above_hull_meV_per_atom": 18, "magnetic_order": "none"}, "notes_on_the_results": {"notes": ["The parameters are for atoms at rest. Velocities are for the γ ray of 77.3 keV. The splitting has the sign of eQVzz, for the ground level's tabulated quadrupole moment Q of +547 mb (Stone, IAEA, INDC(NDS)-0833, 2021).", "At Au the isomer shift comes out as +5.90 mm/s.", "By Löwdin's projections in the DFT code, Au's d orbitals hold 9.56 electrons, and dxy + dx²−y² − (dxz + dyz)/2 − dz² is 0.00, with z along the axis of Vzz. These counts move charge from anions to cations, so they compare only between sites with like neighbours, and to about 0.03 electron. A positive imbalance makes Vzz more positive, but uneven p orbitals, which aren't counted, often outweigh it.", "The isomer shift is against a source in Pt, from the density at the nucleus by a straight line that is fitted to the measured shifts of 12 sites. It misses those by nearly a fifth of their range, so the shift isn't given as a value."]}, "run_times": {"this_property": ["r²SCAN single point with electric field gradients (8 atoms, 2,048 k-points): 1.8 min on 4 vCPUs (Intel Xeon).", "r²SCAN single point with electric field gradients on a coarser k-mesh as a check (8 atoms, 1,323 k-points): 43 s on 4 vCPUs (Intel Xeon).", "r²SCAN single point (8 atoms, 500 k-points): 18 s on 4 vCPUs (AMD EPYC).", "Together these used 11 vCPU-minutes."]}}